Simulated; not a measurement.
{"formula": "FePa2S6", "space_group": "P2_1/c", "property": "electric field gradients and quadrupole couplings", "method": {"name": "r²SCAN", "program": "dft", "known_error": "In our tests on 74 crystals, none a known magnet or with a U, 83 quadrupole couplings lay typically 10% from the measured ones, but small ones can be far off, and in four salts with nearly degenerate d orbitals Fe's Mössbauer splittings were mostly 1.6 to 3 times too large."}, "notes": ["The gradients are for atoms at rest. Vzz is the tensor's principal value of largest size. A coupling is the size of eQVzz/h, for the isotope's tabulated quadrupole moment Q (Stone, IAEA, INDC(NDS)-0833, 2021). A site's number counts its element's sites in the structure's order.", "Spin–orbit coupling is left out, which can move the gradients at and beside Pa. In our tests it moved some heavy elements' by next to nothing, and Bi's in Bi₂Se₃ by over half.", "The gradients are those of the magnetic state, whose order, uneven filling of the orbitals or slight distortion can give a site a gradient or an asymmetry that the structure's symmetry forbids. Where it makes a site's atoms differ, the largest is given. An NQR line leaves out the hyperfine field of that order, which would split it.", "The remaining notes are on the crystal's structure and ground state.", "Few compounds of Pa have been made, so a missing competing phase is likelier than usual.", "r²SCAN can choose the wrong magnetic order, or give one to a crystal that really has none."], "caution": "Some of these results are doubtful; see the notes after them.", "structure": {"cell": {"a": 6.149, "b": 6.929, "c": 10.55, "beta": 125.49}, "sites": [["Fe", "2a", 0, 0, 0], ["Pa", "4e", 0.1964, 0.1318, 0.7425], ["S", "4e", 0.0976, 0.1801, 0.4391], ["S", "4e", 0.273, 0.6672, 0.4361], ["S", "4e", 0.4023, 0.0359, 0.2559]], "relaxed_in": "r²SCAN", "starting_structure": "a guess, made by putting other elements into another crystal's structure, and relaxing or resizing it with learned potentials"}, "values": {"sites": {"Fe": {"Vzz_1e21_V_per_m2": -11.1, "asymmetry": 0.36}, "Pa": {"Vzz_1e21_V_per_m2": null}, "S1": {"Vzz_1e21_V_per_m2": -3.76, "asymmetry": 0.46, "Vzz_axis": "at 80° to its shortest bond (to Fe)", "isotope": "33S", "quadrupole_coupling_size_MHz": 6.31, "highest_NQR_line_MHz": 3.27}, "S2": {"Vzz_1e21_V_per_m2": 2.47, "asymmetry": 0.95, "Vzz_axis": "at 19° to its shortest bond (to Fe)", "isotope": "33S", "quadrupole_coupling_size_MHz": 4.15, "highest_NQR_line_MHz": 2.37}, "S3": {"Vzz_1e21_V_per_m2": 3.38, "asymmetry": 0.56, "Vzz_axis": "at 14° to its shortest bond (to Fe)", "isotope": "33S", "quadrupole_coupling_size_MHz": 5.67, "highest_NQR_line_MHz": 2.98}}}, "ground_state": {"method": "r²SCAN", "program": "dft", "energy_above_hull_meV_per_atom": 0, "magnetic_order": "antiferromagnetic"}, "notes_on_the_results": {"notes": ["In 10²¹ V/m², Vzz comes out as −26.2 (asymmetry 0.26) at Pa. That isn't given as a value, since the f shell may be partly filled, and this calculation can't be relied on for which of its orbitals are filled.", "By Löwdin's projections, S1's p orbital along the axis of Vzz holds 1.56 electrons, and the two across it 1.48 each on average; S2's p orbital along the axis of Vzz holds 1.50 electrons, and the two across it 1.49 each on average; S3's p orbital along the axis of Vzz holds 1.48 electrons, and the two across it 1.50 each on average. These counts move charge from anions to cations, so they compare only between sites with like neighbours, and to about 0.03 electron. In our tests an imbalance of under 0.2 electron followed the gradient poorly.", "Where the asymmetry is near 1, Vzz's sign and axis say little.", "The remaining notes are on the crystal's structure and ground state.", "Without a U, the gap in r²SCAN of a compound with moments on an open d shell can be several times too narrow."]}, "run_times": {"this_property": ["r²SCAN single point with electric field gradients (18 atoms, 120 k-points, spin-polarised): 1.9 min on 16 vCPUs (Intel Xeon).", "r²SCAN single point (18 atoms, 120 k-points, spin-polarised): 48 s on 16 vCPUs (AMD EPYC).", "Together these used 42 vCPU-minutes."]}}